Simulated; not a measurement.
{"formula": "Mg3HfNi4", "space_group": "P4/mmm", "property": "relaxed structure and formation energy", "method": {"name": "r²SCAN", "program": "dft", "known_error": "On magnetic metals in our tests, it missed measured formation enthalpies by 0.08 eV per atom and volumes by 2% on average. Its competing phases and elements may have used any of our builds. Put on one zero, their energies agreed within 0.13 meV per atom in nine of ten, but about one magnetic run in fifty ended in another state."}, "notes": ["A learned potential took the relaxation's first steps, and DFT finished it. No distortion of lower symmetry was looked for, except any that an order of spins or orbitals brings, so the crystal may be unstable against one.", "The values with spin–orbit coupling rest on a further run, with no atom moved and the spins started along c. All the others leave it out.", "The hull is built from a list of measured and predicted phases of these elements, in the same method. Most of those were relaxed by a learned potential and then loosely by DFT, which in a few left the potential's cell as it was.", "In our tests the cohesive energies of 22 transition metals missed by 0.4 eV per atom on average, and a compound carries its elements' errors in proportion.", "The states at the Fermi level are averaged over about 0.1 eV.", "A label such as Mg1 counts that element's sites, in the structure's order.", "Our list of phases has no other structure of this formula, so none was compared."], "caution": "Some of these results are doubtful; see the notes after them.", "values": {"formation_energy_eV_per_atom": -0.188, "energy_above_hull_meV_per_atom": 108, "cohesive_energy_eV_per_atom": 3.95, "band_gap_eV": 0.0, "states_at_fermi_level_per_eV_per_atom": 0.42, "unenhanced_sommerfeld_coefficient_mJ_per_K2_per_mol_of_atoms": 0.99, "density_g_per_cm3": 6.95, "volume_Å3_per_atom": 14.52, "magnetic_order": "antiferromagnetic", "kind_of_order_is_decided_in_this_method": true, "net_moment_μB_per_formula_unit": 0.0, "formation_energy_with_spin_orbit_eV_per_atom": -0.191, "band_gap_with_spin_orbit_eV": 0.0, "states_at_fermi_level_with_spin_orbit_per_eV_per_atom": 0.42, "dimensions_of_bonding": 3, "is_polar": false, "nearest_neighbours_Å": {"Hf–Ni": 2.64, "Mg–Ni": 2.64}, "neighbours": {"Mg1": "8 Ni at 2.64 Å and 6 Mg (2 at 2.95 and 4 at 3.10 Å)", "Mg2": "8 Ni (4 at 2.65 and 4 at 2.72 Å), 5 Mg (1 at 2.95 and 4 at 3.10 Å) and 1 Hf at 3.09 Å", "Hf": "8 Ni at 2.64 Å, 2 Mg at 3.09 Å and 4 Hf at 3.10 Å", "Ni1": "8 Mg (4 at 2.64 and 4 at 2.65 Å) and 6 Ni (1 at 2.94 and 5 at 3.10 Å)", "Ni2": "4 Hf at 2.64 Å, 4 Mg at 2.72 Å and 6 Ni (1 at 2.95 and 5 at 3.10 Å)"}, "lowest_mixture_of_other_formulas": [{"formula": "HfNi3", "space_group": "P6_3/mmc", "share_of_atoms": 0.5, "formation_energy_eV_per_atom": -0.501}, {"formula": "Mg2Ni", "space_group": "P6_222", "share_of_atoms": 0.375, "formation_energy_eV_per_atom": -0.123, "structure_is_from": "the Materials Project"}, {"formula": "Mg", "share_of_atoms": 0.125}], "energy_above_that_mixture_meV_per_atom": 108}, "structure": {"cell": {"a": 3.1, "c": 12.085}, "sites": [["Mg", "1a", 0, 0, 0], ["Mg", "2g", 0, 0, 0.2443], ["Hf", "1b", 0, 0, 0.5], ["Ni", "2h", 0.5, 0.5, 0.1217], ["Ni", "2h", 0.5, 0.5, 0.378]], "relaxed_in": "r²SCAN", "before_relaxation": {"source": "a calculated one from the Alexandria database", "space_group": "P4/mmm", "cell": {"a": 3.111, "c": 12.257}, "sites": [["Mg", "1a", 0, 0, 0], ["Mg", "2g", 0, 0, 0.2431], ["Hf", "1b", 0, 0, 0.5], ["Ni", "2h", 0.5, 0.5, 0.1214], ["Ni", "2h", 0.5, 0.5, 0.3768]]}}, "notes_on_the_results": {"notes": ["The formation energy is relative to hcp Mg, hcp Hf and ferromagnetic fcc Ni.", "DFT often gives a metal weak moments that the real one lacks, so this one's may not be real."]}, "run_times": {"relaxation_and_ground_state": ["The learned potential PET-OMat, first guess at the structure, which DFT may not use (8 atoms): 11 s on 4 vCPUs (AMD EPYC).", "r²SCAN single point, 10 runs: from 12 s (8 atoms, 256 k-points, light settings) to 2.1 min (16 atoms, 128 k-points, spin-polarised, light settings) on 4 vCPUs (Intel Xeon), summing to 7.8 min.", "r²SCAN single point (16 atoms, 484 k-points, spin-polarised): 48 s on 16 vCPUs (Intel Xeon).", "r²SCAN relaxation, 2 runs (spin-polarised): 11 s (8 atoms, 324 k-points, 7 steps) and 14 s (16 atoms, 162 k-points, 5 steps) on 16 vCPUs (AMD EPYC).", "r²SCAN single point, 6 runs (16 atoms, 128 k-points, spin-polarised, light settings): 91 s to 15 min each on 4 vCPUs (Intel Xeon), summing to 31 min.", "r²SCAN single point (32 atoms, 64 k-points, spin-polarised, light settings): 55 s on 16 vCPUs (AMD EPYC).", "r²SCAN single point with band energies (16 atoms, 484 k-points, bands at 120 k-points, spin-polarised): 44 s on 16 vCPUs (AMD EPYC).", "r²SCAN single point with density of states (16 atoms, 98 k-points, 784-point k-mesh for the density of states, spin-polarised): 43 s on 16 vCPUs (Intel Xeon).", "r²SCAN+SOC single point with density of states (16 atoms, 98 k-points, 784-point k-mesh for the density of states): 86 s on 16 vCPUs (Intel Xeon).", "Together these used 3.9 vCPU-hours."]}}